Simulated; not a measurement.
{"formula": "CeCuGa3", "space_group": "I4mm", "property": "a calculation that gave no result", "of": {"calculation": "small strains"}, "method": {"name": "small strains, for the crystal as relaxed in r²SCAN", "program": "The DFT code for the ground state"}, "notes": ["The remaining notes are on the crystal's structure and ground state.", "r²SCAN leaves the 4f electron of trivalent Ce at the Fermi level, which can make an insulator a metal. A partly filled 4f shell has several states in r²SCAN, and a calculation can end in one that is up to 0.1 eV per atom above the lowest.", "r²SCAN can give a metal moments that are too large, or that the real one lacks, and can choose the wrong order."], "caution": "The crystal's structure or ground state is in some doubt; see the notes after the results.", "structure": {"cell": {"a": 4.245, "c": 10.329}, "sites": [["Ce", "2a", 0, 0, 0], ["Cu", "2a", 0, 0, 0.3621], ["Ga", "2a", 0, 0, 0.5922], ["Ga", "4b", 0, 0.5, 0.247]], "relaxed_in": "r²SCAN", "starting_structure": "a measured one from the Crystallography Open Database"}, "ground_state": {"method": "r²SCAN", "program": "dft", "energy_above_hull_meV_per_atom": 0, "magnetic_order": "antiferromagnetic", "kind_of_order_is_decided_in_this_method": false}, "notes_on_the_results": {"notes": ["A strained cell's electrons did not reach self-consistency.", "The remaining notes are on the crystal's structure and ground state.", "Learned potentials relaxed some other structures of this formula and put them higher, and DFT didn't calculate them, so one may still be lower.", "The magnetic order is undecided, since the lowest states are too close to rank with confidence.", "In its magnetic order, a distortion strains the crystal by up to 0.2% and shifts atoms by up to 0.01 Å, which is averaged out in the structure that is given."]}, "run_times": {"this_calculation": ["r²SCAN relaxation in a fixed cell for the elastic constants, with its SCF unconverged, 4 runs (10 atoms, 12×12×12 k-mesh, spin-polarised): 17 to 58 min each on 16 vCPUs (AMD EPYC), summing to 2.5 h."]}}